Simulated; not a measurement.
{"formula": "Zr3TaS8", "space_group": "R-3m", "property": "orbital make-up of the electronic states", "method": {"name": "r²SCAN+rVV10, with Löwdin's projections of the states", "program": "our DFT code", "known_error": "In our tests on 61 crystals, our DFT code and VASP agreed within 0.05 eV on a centre and 1 point on a share nine times in ten, but another choice of orbitals often changes a share by 10 to 60% of itself, and typically moves a centre by 0.1 eV, or by 0.3 for an early metal's d and 0.7 for a metal's p."}, "notes": ["Our DFT code projects the states on free atoms' orbitals, made orthogonal by Löwdin's method, and our own script averages over energy, so counts and shares are approximate.", "A shell's centre is the mean energy of the middle 80% of its filled states, over all its element's atoms, and its marks are the means around their 10% and 90% points. Its count includes its share of the bonds, so a formally empty shell has one too.", "Energies are from the Fermi level, and states are counted down to −17 eV. A shell may have gaps between its marks, so its centre is a mean and needn't be a level. Weight in a distant band can pull a mark far out, and the centre too.", "Densities of states are of both spins, and are converged to about 5%, except beside narrow peaks and in dips. Those at the Fermi level are averaged over about 0.1 eV, so beside a steep edge they take in its tail.", "The rest of the states lies in shells that aren't named, such as most elements' outer s, or in no orbital, as between the atoms. Most metals' empty p shells aren't projected on, so their neighbours' counts and shares take in part of that weight.", "These states are calculated without spin–orbit coupling, which would split Ta 5d."], "structure": {"cell": {"a": 7.186, "c": 17.905}, "sites": [["Zr", "9d", 0.5, 0, 0.5], ["Ta", "3b", 0, 0, 0.5], ["S", "6c", 0, 0, 0.2494], ["S", "18h", 0.1604, 0.8396, 0.5816]], "relaxed_in": "r²SCAN+rVV10", "starting_structure": "a calculated one from the Alexandria database"}, "values": {"filled_shells": {"Zr 4d": {"electrons_per_atom": 2.7, "centre_eV": null, "lower_mark_eV": null, "upper_mark_eV": -2.1}, "Ta 5d": {"electrons_per_atom": 3.6, "centre_eV": null, "lower_mark_eV": null, "upper_mark_eV": -1.6}, "S 3p": {"electrons_per_atom": 4.5, "centre_eV": -3.66, "lower_mark_eV": -5.3, "upper_mark_eV": -2.1}}, "states_at_the_fermi_level_per_eV_per_atom": 0.33, "mean_states_per_eV_per_atom_in_ranges_from_the_fermi_level": {"−1.5 to 0 eV": 0.084, "−0.3 to 0 eV": 0.24, "0 to 0.3 eV": 0.4, "0 to 1.5 eV": 0.53}, "shares_at_the_fermi_level_percent": {"Zr 4d": 38, "Ta 5d": 33, "S 3p": 22, "the rest": 7}, "states_at_the_fermi_level_per_eV_per_atom_of_its_element": {"Zr 4d": 0.5, "Ta 5d": 1.29, "S 3p": 0.11}}, "ground_state": {"method": "r²SCAN+rVV10", "program": "our DFT code", "energy_above_hull_meV_per_atom": 38, "magnetic_order": "none"}, "notes_on_the_results": {"notes": ["Part of Zr 4d lies far down, among the s bands, which pull its lower mark down to −11.1 eV, and can pull its centre too, which comes out at −4.50 eV, so neither is given as a value.", "Part of Ta 5d lies far down, among the s bands, which pull its lower mark down to −10.8 eV, and can pull its centre too, which comes out at −4.73 eV, so neither is given as a value.", "Within 1.5 eV of the Fermi level the density of states, per eV and atom and averaged over about 0.1 eV, is highest (0.87) at +0.70 eV. Unaveraged, it is under 0.002, as in a gap or a very light band, from about −1.24 to −0.54 eV.", "The remaining notes are on the crystal's structure and ground state.", "The crystal's relaxation began in space group C2/m with 12 atoms in the primitive cell, and ended within 0.03 Å of the higher symmetry of space group R-3m.", "The ground state's Fermi level lies about 0.5 eV above a gap of about 0.7 eV, with 1 electron between them for every 12 atoms."]}, "run_times": {"this_property": ["Our DFT code, r²SCAN+rVV10 single point with density of states (12 atoms, 6×6×6 k-mesh, 11×11×11 k-mesh for the density of states): 44 s on 16 vCPUs (AMD EPYC)."]}}